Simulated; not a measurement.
{"formula": "Ca2CdN2", "space_group": "I4/mmm", "property": "effective masses", "method": {"name": "r²SCAN without spin–orbit coupling or phonons, as the bare bands' conductivity masses, averaged over each edge's carriers at 300 K", "program": "The DFT code and BoltzTraP2 26.3.1"}, "notes": ["A carrier's mass is the harmonic mean over directions.", "The distance to the next band is the least at one k-point, among the states within 0.1 eV of the edge.", "Values are capped at 50 mₑ. A heavier mass is only rough, and the interpolation's noise can make it far too light.", "Coordinates of k are in the reciprocal axes of the conventional cell."], "caution": "Some of these results are doubtful; see the notes after them.", "values": {"electron_mass_mₑ": 0.85, "electron_masses_by_direction_mₑ": {"in the ab plane": 0.57, "along c": "over 50"}, "electron_density_of_states_mass_mₑ": 3.9, "effective_density_of_conduction_states_at_300_K_per_cm3": 2e+20, "conduction_bottom_at": "zone-boundary point k = (0.5, 0, 0.5)", "distance_to_the_next_conduction_band_eV": 3.02, "hole_mass_mₑ": 1.0, "hole_masses_by_direction_mₑ": {"in the ab plane": 0.76, "along c": 4.2}, "hole_density_of_states_mass_mₑ": 2.0, "effective_density_of_valence_states_at_300_K_per_cm3": 7.3e+19, "valence_top_at": "zone-boundary point k = (0, 0, 1)", "distance_to_the_next_valence_band_eV": 0.0}, "structure": {"cell": {"a": 3.571, "c": 13.432}, "sites": [["Ca", "4e", 0, 0, 0.3305], ["Cd", "2a", 0, 0, 0], ["N", "4e", 0, 0, 0.1528]], "relaxed_in": "r²SCAN", "starting_structure": "a calculated one from the Materials Project"}, "ground_state": {"method": "r²SCAN", "program": "dft", "energy_above_hull_meV_per_atom": 4, "magnetic_order": "none"}, "notes_on_the_results": {"notes": ["Electrons, whose edge lies at the zone-boundary point k = (0.5, 0, 0.5): 0.57 mₑ in the ab plane and 310 along c, with a harmonic mean of 0.85. Their density-of-states mass, with all bands and valleys, is 3.94 mₑ. At the edge's own wavevector, the next band lies 3.14 eV higher. Among the states within 0.1 eV of the edge, that vertical distance falls to about 3.02 eV.", "Two bands meet at the valence top, to within 5 meV.", "The gap of these bands, 0.32 eV, is well under HSE06's with spin–orbit coupling, 0.85, so their edges may be other states than the real ones, or have other shapes.", "The remaining notes are on the crystal's structure and ground state.", "In r²SCAN, a gap as narrow as this crystal's is often half the real one, or less."], "on_the_method": {"known_error": "These bands' gap is far from HSE06's, which our tests don't cover, and a light band's mass can then be off by a factor of two or more."}}, "run_times": {"this_property": ["r²SCAN single point with band energies, 7 runs (5 atoms, 243 k-points): from 5 s (bands at 65 k-points) to 11 s (bands at 320 k-points) on 4 vCPUs (Intel Xeon), summing to 52 s.", "BoltzTraP2, band interpolation and Boltzmann transport (5 atoms, 3 bands, 548 irreducible k-points): 43 s on 4 vCPUs (AMD EPYC).", "Together these used 6.3 vCPU-minutes."]}}